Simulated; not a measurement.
{"formula": "SrPdIO6", "space_group": "C2", "property": "magnetic ordering temperature, exchange couplings and magnons", "method": {"name": "r²SCAN fit to collinear orders' energies, with a classical Monte Carlo", "program": "The DFT code and UppASD 6.0.2", "known_error": "On insulators in our tests, it came within a quarter of the measured ordering temperature for 8 of 17, and was mostly too high."}, "notes": ["The couplings are from the energies of collinear orders, with the relaxed crystal held. 26 runs were made, in cells of up to 36 atoms. The k-meshes have 18 to 45 points.", "The Curie–Weiss temperature is much rougher than an ordering temperature, and can have the wrong sign where couplings compete.", "A coupling's neighbours are the number of such pairs that an atom of its first site has, on average.", "With the same couplings, quantum spins S would have mean-field and Curie–Weiss temperatures (S + 1)/S times as large as these classical ones.", "The values leave out spin–orbit coupling.", "The remaining notes are on the crystal's structure and ground state.", "r²SCAN can choose the wrong magnetic order, or give one to a crystal that really has none."], "caution": "Some of these results are doubtful; see the notes after them.", "structure": {"cell": {"a": 5.38, "b": 9.026, "c": 5.326, "beta": 91.25}, "sites": [["Sr", "2a", 0, 0, 0], ["Pd", "2b", 0, 0.6708, 0.5], ["I", "2b", 0, 0.3367, 0.5], ["O", "4c", 0.1271, 0.4973, 0.7009], ["O", "4c", 0.1519, 0.2026, 0.7176], ["O", "4c", 0.2026, 0.8296, 0.6898]], "relaxed_in": "r²SCAN", "starting_structure": "a calculated one from the Alexandria database"}, "values": {"neel_temperature_K": null, "mean_field_temperature_K": 18, "curie_weiss_temperature_K": -15, "model_keeps_the_order": true, "magnon_bandwidth_meV": 10, "fastest_magnon_speed_km_per_s": 7.4, "mean_spins_with_what_they_induce_μB": {"Pd": 1.0}, "chief_couplings": [{"pair": "Pd–Pd", "distance_Å": 5.25, "neighbours": 4, "spins": "half opposed", "J_meV": 0.17}, {"pair": "Pd–Pd", "distance_Å": 5.38, "neighbours": 2, "spins": "opposed", "J_meV": -2.23}, {"pair": "Pd–Pd", "distance_Å": 7.65, "neighbours": 2, "spins": "opposed", "J_meV": -0.15}, {"pair": "Pd–Pd", "distance_Å": 9.25, "neighbours": 4, "spins": "half opposed", "J_meV": 0.03}]}, "ground_state": {"method": "r²SCAN", "program": "dft", "energy_above_hull_meV_per_atom": 11, "magnetic_order": "antiferromagnetic"}, "notes_on_the_results": {"notes": ["They are fitted to E = −Σ J e·e over pairs of unit vectors, so a positive J favours parallel spins. There are 9 couplings, out to 9.2 Å, which take in those of longer bonds. Of the couplings, 5 are too small to tell from none, and taken as none. The fit misses the energies by 0.01 meV per spin, where those energies span 5.1 meV per spin.", "All of one atom's couplings add up to: Pd +4.75 meV. In such a sum each counts as positive where it favours this order. In the model, parallel spins lie 4.3 meV per spin above this order, with the structure held.", "In the model this order is stable against every small turn, so no spiral, canting or other order lies lower.", "In a classical Monte Carlo (UppASD) it orders at 2.8 K, against 18 K in mean field. In one direction the order has next to no stiffness, so the Monte Carlo's figure depends much on the shape of the sample that was simulated, and isn't given as a value.", "The magnons are from linear spin-wave theory without anisotropy. The long waves' speed in the slowest direction couldn't be settled.", "The remaining notes are on the crystal's structure and ground state.", "Without a U, the gap in r²SCAN of a compound with moments on an open d shell can be several times too narrow."]}, "run_times": {"this_property": ["r²SCAN single point, 20 runs (spin-polarised): from 7 s (18 atoms, 36 k-points) to 45 s (36 atoms, 18 k-points) on 16 vCPUs, summing to 6.2 min.", "r²SCAN single point, 6 runs (18 atoms, spin-polarised): from 15 s (36 k-points) to 28 s (42 k-points) on 4 vCPUs (Intel Xeon), summing to 2.1 min.", "UppASD, classical Heisenberg Monte Carlo temperature scan with the model's ground state and spin waves (2 spins and 12 couplings per cell, supercells of some thousands of spins): 24 s on 16 vCPUs (Intel Xeon).", "Together these used 1.9 vCPU-hours."]}}